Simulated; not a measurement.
{"formula": "GaBr3", "space_group": "P2_1/c", "property": "band gap under pressure", "method": {"name": "r²SCAN+rVV10, from cells of slightly less and more volume with the shape and atoms relaxed, at 0 K", "program": "dft", "known_error": "In our tests of r²SCAN on nine mostly stiff crystals without moments, the gap's dE/d ln V was on average 1.0 eV from the measured one and its dE/dP 7 meV per GPa, though a soft crystal's error per GPa can be many times that."}, "notes": ["Its molecules, chains or layers are only weakly bound to one another, so the modulus, and any slope per GPa, is rough.", "The remaining notes are on the crystal's structure and ground state.", "In a crystal of molecules, the gap in r²SCAN+rVV10 was typically 35 to 45% narrower than by G₀W₀ in our tests."], "caution": "The crystal's structure or ground state is in some doubt; see the notes after the results.", "values": {"gap_slope_with_pressure_meV_per_GPa": -106, "gap_slope_with_log_volume_eV": 1.04, "least_direct_gap_slope_with_log_volume_eV": 1.11, "hydrostatic_bulk_modulus_GPa": 9.8}, "structure": {"cell": {"a": 8.793, "b": 5.536, "c": 10.9, "beta": 107.8}, "sites": [["Ga", "4e", 0.2019, 0.0016, 0.0498], ["Br", "4e", 0.0008, 0.7271, 0.3831], ["Br", "4e", 0.3307, 0.2447, 0.4516], ["Br", "4e", 0.3318, 0.7506, 0.712]], "relaxed_in": "r²SCAN+rVV10", "starting_structure": "a measured one from the Crystallography Open Database"}, "ground_state": {"method": "r²SCAN+rVV10", "program": "dft", "energy_above_hull_meV_per_atom": 0, "band_gap_eV": 3.68, "magnetic_order": "none"}, "notes_on_the_results": {"notes": ["With 2% less and more volume (steps of 0.02 in ln V), and the shape and atoms relaxed, the pressure changes by +0.22 and −0.17 GPa, which is a bulk modulus of 9.8 GPa. Each 1% of volume changes a by 0.27%, b by 0.43% and c by 0.30%, and the angles too.", "The r²SCAN+rVV10 gap changes by −19 meV when squeezed and by +22 meV when stretched, so dE/d ln V is 1.04 eV and dE/dP is −105.7 meV per GPa.", "The least direct gap changes by −21 meV when squeezed and by +24 meV when stretched, so its dE/d ln V is 1.11 eV and its dE/dP is −113.0 meV per GPa.", "The remaining notes are on the crystal's structure and ground state.", "Only estimates put some other structures of this formula higher, so one may still be lower. They rest partly on a stored DFT result in the DFT code's r²SCAN+D4, shifted by a fit to the scale of the DFT code's r²SCAN+rVV10, and partly on a structure that a learned potential relaxed, and DFT didn't."]}, "run_times": {"this_property": ["r²SCAN+rVV10 relaxation in a fixed cell, 9 runs (16 atoms, 80 k-points): from 8 s (1 step) to 24 s (2 steps) on 16 vCPUs, summing to 2.5 min.", "r²SCAN+rVV10 single point with band energies, 3 runs (16 atoms, 24 k-points, bands at 37 k-points): 7 to 9 s each on 16 vCPUs (AMD EPYC), summing to 24 s.", "Together these used 47 vCPU-minutes."]}}